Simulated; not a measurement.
{"film": "amorphous SiO₂ of ordinary density, built by bond switching", "gas": "Ne", "method": "Plane-wave PAW DFT in VASP 6.6.1, at Γ, in fixed periodic cells with one neutral molecule or atom of the gas. The learned potential PET-MAD-S 1.6, with D3, proposed the sites and paths, and chose the optimiser's steps. Any structure here was then relaxed on r²SCAN+rVV10's own forces, with a cutoff of 400 eV and VASP's standard PAW datasets for most non-metals. Those settings also gave the vibrations, and leave multiple bonds such as N₂'s about 1% too long. Energies are single points at those structures, with more accurate datasets and a cutoff of 600 eV, in r²SCAN+rVV10, rev-vdW-DF2, PBE0-D3(BJ) and r²SCAN. The last lacks long-range dispersion, and any of them may prefer another site or path than the first's. Spin is assumed to be absent. Energies have no zero-point or thermal term, unless they say so.", "cells": "The film is modelled by 5 periodic cells, with no surface, which were chosen from 12 for a low energy and a wide gap. Each was built from chosen groups, with no dangling bond, by Wooten, Winer and Weaire's bond switching on our own rough springs, at a chosen 2.2 g/cm³, so its chemistry is assumed, and a deposited film has more defects. The learned potential PET-MAD-S 1.6 then relaxed each, with or without a brief anneal, and kept whichever of 50 or more local disturbances lowered it, and r²SCAN+rVV10 relaxed it to zero stress. This case tried 5 of them, with their atoms relaxed again in VASP.", "check_against_measurements": "This case is in a set that passed. r²SCAN+rVV10's medians, with zero-point energy, were compared with measurements by marks that were set beforehand. For He, Ne, H₂, O₂, Ar and N₂ in plain, melt-quenched amorphous SiO₂ they're 0.07 eV from silica glass's heats of solution on average, and five bind too strongly. That passes the mark of 0.1 eV, but is 64% of their mean size, so it shows little more than that they're small. SiO₂ of ordinary density that was built by bond switching does the same.", "known_errors": "These are in r²SCAN+rVV10, with percentages of the values' mean size. A case's cells scatter by 0.12 eV (33%) on average, as a standard deviation, so a median of five is itself rough. In cells of 22 films, nearly all of light elements, eight k-points, relaxing at the final settings, or single points in a second code (our DFT code) each moved the value by at most 0.006 eV (under 2%) on average, as did eight copies of the cell with one molecule, in the learned potential. A harder search from another seed found a site more than 0.05 eV lower in 1 of 30 cells, by 0.38 eV (57% of that one).", "film_alone": {"atoms_in_a_cell": {"Si": 36, "O": 72}, "density_g_per_cm3": 2.24, "median_gap_at_Γ_eV": {"r²SCAN+rVV10": 6.28, "rev-vdW-DF2": 5.5, "PBE0-D3(BJ)": 8.31, "r²SCAN": 6.41}}, "definitions": "A cell's energy of solution is that of moving one molecule or atom from the vacuum to the lowest site found in that cell, and is negative where it binds. The gas has to stay whole, with no new covalent bond, though it may bind to a metal's ion, and H₂O, NH₃, HF and H₂ to any cation. The potential relaxed it from dozens of starts in each cell, and r²SCAN+rVV10 from the lowest few of those. A real film also has rare sites that cells so small lack, which could hold the first of a gas more tightly. The gas's vibrations are harmonic, with the film held. One whose force constant is negative or under 0.05 eV/Å² is listed as soft, and is raised to that wherever it's used. The film's strain energy is that of its atoms as they stand, with the gas taken away, minus the relaxed film's. Two of the film's atoms count as bonded up to 0.33 Å beyond their covalent radii's sum, but not a metal to a metal, Si or Ge, nor two cations that only share an edge. A bond is listed as broken or made only if their distance also changes by more than 0.5 Å.", "cells_with_a_value": 5, "median_energy_of_solution_eV": {"r²SCAN+rVV10": -0.15, "rev-vdW-DF2": -0.11, "PBE0-D3(BJ)": -0.09, "r²SCAN": -0.07}, "methods_with_dispersion_agree": {"on_the_sign": true, "spread_eV": 0.06, "as_a_percent_of_r²SCAN+rVV10's": 40}, "r²SCAN+rVV10's_median_with_the_gas's_zero-point_energy_eV": -0.14, "by_cell": {"cell 1": {"energy_above_the_free_gas_eV": {"r²SCAN+rVV10": -0.15, "rev-vdW-DF2": -0.11, "PBE0-D3(BJ)": -0.09, "r²SCAN": -0.07}, "r²SCAN+rVV10": {"zero-point_energy_above_the_free_gas's_eV": 0.01, "gas's_wavenumbers_per_cm": ["soft", 40, 60], "nearest_contacts_Å": "Ne···O 3.09, Ne···O 3.10, Ne···O 3.22, Ne···O 3.23, Ne···O 3.30, Ne···O 3.35", "gas's_Bader_charge": -0.01, "from_its_centre_to_the_untouched_film's_nearest_atom_Å": 3.09, "film's_largest_move_Å": "O 0.02", "film's_strain_energy_eV": 0.0, "film's_bonds_changed": "none", "film's_atoms_within_4_Å_of_that_centre": "O -2.20 -1.81 1.19; O 3.02 -0.61 -0.35; O -0.62 2.56 1.85; O -0.73 -0.92 -3.01; O 0.51 0.61 3.20; O -2.00 0.51 2.64; O 1.79 -1.54 -2.51; Si -0.81 1.51 3.05; O -0.58 3.43 -0.55; O 2.68 -0.66 2.31; Si -2.92 -0.69 2.11; O 0.41 -3.64 -0.25; Si 3.64 -0.17 1.08; Si 3.03 -1.76 -1.49; Si 0.48 -1.97 -3.33; O -2.11 -3.15 -1.00; O -3.27 -0.77 -2.10"}}, "cell 2": {"energy_above_the_free_gas_eV": {"r²SCAN+rVV10": -0.13, "rev-vdW-DF2": -0.1, "PBE0-D3(BJ)": -0.09, "r²SCAN": -0.06}, "r²SCAN+rVV10": {"zero-point_energy_above_the_free_gas's_eV": 0.01, "gas's_wavenumbers_per_cm": ["soft", "soft", 50], "nearest_contacts_Å": "Ne···O 3.11, Ne···O 3.21, Ne···O 3.25, Ne···O 3.29, Ne···Si 3.41, Ne···O 3.45", "gas's_Bader_charge": -0.01, "from_its_centre_to_the_untouched_film's_nearest_atom_Å": 3.11, "film's_largest_move_Å": "O 0.01", "film's_strain_energy_eV": 0.0, "film's_bonds_changed": "none", "film's_atoms_within_4_Å_of_that_centre": "O 0.23 -1.10 -2.90; O -2.35 1.42 1.67; O -2.18 -0.90 -2.23; O -0.72 -2.94 -1.30; Si -1.06 -1.99 -2.55; O 2.66 -2.17 -0.36; O 2.12 1.97 -1.94; O -3.54 0.06 -0.16; Si -3.28 1.56 0.35; O -2.68 2.47 -0.87; O 3.70 0.27 -0.77; Si 3.34 1.84 -0.87; O 3.01 2.49 0.58"}}, "cell 3": {"energy_above_the_free_gas_eV": {"r²SCAN+rVV10": -0.15, "rev-vdW-DF2": -0.09, "PBE0-D3(BJ)": -0.07, "r²SCAN": -0.06}, "r²SCAN+rVV10": {"zero-point_energy_above_the_free_gas's_eV": 0.01, "gas's_wavenumbers_per_cm": [40, 50, 90], "nearest_contacts_Å": "Ne···O 2.85, Ne···O 2.96, Ne···O 3.06, Ne···O 3.12, Ne···O 3.25, Ne···O 3.31", "gas's_Bader_charge": -0.02, "from_its_centre_to_the_untouched_film's_nearest_atom_Å": 2.83, "film's_largest_move_Å": "O 0.03", "film's_strain_energy_eV": 0.0, "film's_bonds_changed": "none", "film's_atoms_within_4_Å_of_that_centre": "O -2.46 1.36 0.49; O 1.49 -2.49 -0.57; O 2.22 0.18 2.10; O 2.95 -0.39 -0.92; O 1.78 1.64 -2.17; O 0.51 -1.66 2.82; O 2.66 1.97 0.27; O -1.95 -1.88 1.98; Si 2.93 1.20 -1.12; O -0.50 3.30 0.80; O -0.47 0.88 -3.32; O -1.19 0.25 3.38; Si -1.03 -1.35 3.18; Si 2.56 1.74 1.86; Si -2.08 2.90 0.86; Si 3.02 -1.97 -0.74; Si 1.90 -0.95 3.19; O 1.39 2.67 2.50"}}, "cell 4": {"energy_above_the_free_gas_eV": {"r²SCAN+rVV10": -0.17, "rev-vdW-DF2": -0.11, "PBE0-D3(BJ)": -0.1, "r²SCAN": -0.08}, "r²SCAN+rVV10": {"zero-point_energy_above_the_free_gas's_eV": 0.01, "gas's_wavenumbers_per_cm": [30, 50, 60], "nearest_contacts_Å": "Ne···O 3.10, Ne···O 3.24, Ne···O 3.25, Ne···O 3.26, Ne···O 3.27, Ne···O 3.29", "gas's_Bader_charge": -0.01, "from_its_centre_to_the_untouched_film's_nearest_atom_Å": 3.1, "film's_largest_move_Å": "O 0.01", "film's_strain_energy_eV": 0.0, "film's_bonds_changed": "none", "film's_atoms_within_4_Å_of_that_centre": "O -1.37 2.68 0.75; O 3.00 0.28 -1.18; O -2.63 -0.11 1.91; O -1.97 -2.46 0.84; O 0.39 -3.25 -0.07; O 2.96 -0.99 1.03; O -2.29 -0.77 -2.31; O -0.57 -1.66 2.88; Si -2.03 -1.59 2.21; O -2.79 1.56 -1.18; Si -1.97 2.88 -0.75; Si 3.42 -1.13 -0.51; O 1.72 2.41 -2.16; O -0.73 3.17 -1.70; Si -1.21 -3.48 -0.16; O 2.61 -2.37 -1.15; O 1.46 2.34 2.81; Si -3.45 0.31 -1.96"}}, "cell 5": {"energy_above_the_free_gas_eV": {"r²SCAN+rVV10": -0.16, "rev-vdW-DF2": -0.11, "PBE0-D3(BJ)": -0.1, "r²SCAN": -0.07}, "r²SCAN+rVV10": {"zero-point_energy_above_the_free_gas's_eV": 0.01, "gas's_wavenumbers_per_cm": ["soft", 40, 70], "nearest_contacts_Å": "Ne···O 3.05, Ne···O 3.06, Ne···O 3.14, Ne···O 3.22, Ne···O 3.33, Ne···O 3.35", "gas's_Bader_charge": -0.01, "from_its_centre_to_the_untouched_film's_nearest_atom_Å": 3.04, "film's_largest_move_Å": "O 0.02", "film's_strain_energy_eV": 0.0, "film's_bonds_changed": "none", "film's_atoms_within_4_Å_of_that_centre": "O 1.49 1.46 2.23; O -1.03 -1.66 -2.35; O -0.38 0.86 -3.00; O -1.21 -2.00 2.21; O 2.59 -2.01 0.60; O 1.46 -2.32 -1.93; O -1.08 1.86 2.62; O 2.08 1.30 -2.41; O 2.76 2.32 -0.02; Si -1.18 -0.46 -3.44; Si -0.02 -2.92 -2.31; Si 2.89 1.89 1.57; Si 0.38 2.51 2.82; Si 0.83 1.88 -3.25; Si 2.53 -2.84 -0.81; Si 3.28 1.65 -1.42; O -2.96 1.93 -1.76; O -2.89 -0.10 2.72"}}}, "run_times": ["r²SCAN+rVV10 relaxation and vibrations of the free gas, in VASP (1 atoms): 50 s on 16 vCPUs (AMD EPYC).", "single points in r²SCAN+rVV10, then rev-vdW-DF2, then r²SCAN, then PBE0-D3(BJ), in VASP, 16 runs (1 to 109 atoms): 209 to 2,253 s each on 16 vCPUs (AMD EPYC, Intel Xeon).", "r²SCAN+rVV10 relaxation of the film alone, in VASP, 5 runs (108 atoms): 242 to 429 s each on 16 vCPUs (AMD EPYC, Intel Xeon).", "the search for sites and paths with the learned potential PET-MAD-S 1.6, 5 runs (109 atoms): 621 to 1,510 s each on 16 vCPUs (AMD EPYC, Intel Xeon).", "r²SCAN+rVV10 relaxation of the gas at a site, in VASP, 20 runs (109 atoms): 154 to 505 s each on 16 vCPUs (AMD EPYC, Intel Xeon).", "r²SCAN+rVV10 search for the saddle at a top, in VASP, 10 runs (109 atoms): 394 to 944 s each on 16 vCPUs (AMD EPYC, Intel Xeon).", "r²SCAN+rVV10 relaxations from both sides of the highest top, in VASP, 5 runs (109 atoms): 746 to 1,395 s each on 16 vCPUs (AMD EPYC, Intel Xeon).", "single points in r²SCAN+rVV10, in VASP, 10 runs (108 atoms): 223 to 380 s each on 16 vCPUs (AMD EPYC, Intel Xeon).", "r²SCAN+rVV10 vibrations of the gas in the held film, in VASP, 10 runs (109 atoms): 374 to 975 s each on 16 vCPUs (AMD EPYC, Intel Xeon)."]}